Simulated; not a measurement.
{"formula": "V3Cr2Ga2", "space_group": "C2/m", "property": "orbital make-up of the electronic states", "method": {"name": "r²SCAN, with Löwdin's projections of the states", "program": "our DFT code", "known_error": "In our tests on 61 crystals, our DFT code and VASP agreed within 0.05 eV on a centre and 1 point on a share nine times in ten, but another choice of orbitals often changes a share by 10 to 60% of itself, and typically moves a centre by 0.1 eV, or by 0.3 for an early metal's d and 0.7 for a metal's p."}, "notes": ["Our DFT code projects the states on free atoms' orbitals, made orthogonal by Löwdin's method, and our own script averages over energy, so counts and shares are approximate.", "A shell's centre is the mean energy of the middle 80% of its filled states, over all its element's atoms, and its marks are the means around their 10% and 90% points. Its count includes its share of the bonds, so a formally empty shell has one too.", "Energies are from the Fermi level, and states are counted down to −17 eV. A shell may have gaps between its marks, so its centre is a mean and needn't be a level. Weight in a distant band can pull a mark far out, and the centre too.", "Densities of states are of both spins, and are converged to about 5%, except beside narrow peaks and in dips. Those at the Fermi level are averaged over about 0.1 eV, so beside a steep edge they take in its tail.", "The rest of the states lies in shells that aren't named, such as most elements' outer s, or in no orbital, as between the atoms. Most metals' empty p shells aren't projected on, so their neighbours' counts and shares take in part of that weight.", "The remaining notes are on the crystal's structure and ground state.", "r²SCAN puts the magnetic metals Cr, Fe and Co too low in energy beside many of their compounds, so one that has been made can seem unstable, most of all where that element is among its competing phases.", "r²SCAN can give a metal moments that are too large, or that the real one lacks, and can choose the wrong order."], "values": {"filled_shells": {"V 3d": {"electrons_per_atom": 3.9, "centre_eV": -1.55, "lower_mark_eV": -3.7, "upper_mark_eV": -0.4}, "Cr 3d": {"electrons_per_atom": 5.1, "centre_eV": -1.97, "lower_mark_eV": -3.6, "upper_mark_eV": -0.7}, "Ga 4s": {"electrons_per_atom": 1.1, "centre_eV": -7.13, "lower_mark_eV": -9.0, "upper_mark_eV": -3.3}, "Ga 4p": {"electrons_per_atom": 2.6, "centre_eV": -3.04, "lower_mark_eV": -6.1, "upper_mark_eV": -0.9}}, "states_at_the_fermi_level_per_eV_per_atom": 0.64, "mean_states_per_eV_per_atom_in_ranges_from_the_fermi_level": {"−1.5 to 0 eV": 1.05, "−0.3 to 0 eV": 0.63, "0 to 0.3 eV": 0.81, "0 to 1.5 eV": 0.68}, "shares_at_the_fermi_level_percent": {"V 3d": 69, "Cr 3d": 21, "Ga 4p": 5, "the rest": 5}, "states_at_the_fermi_level_per_eV_per_atom_of_its_element": {"V 3d": 1.02, "Cr 3d": 0.47, "Ga 4s": 0.009, "Ga 4p": 0.11}}, "structure": {"cell": {"a": 9.096, "b": 3.115, "c": 6.764, "beta": 96.31}, "sites": [["V", "2a", 0, 0, 0], ["V", "4i", 0.1433, 0, 0.4282], ["Cr", "4i", 0.3018, 0, 0.8635], ["Ga", "4i", 0.4161, 0, 0.2751]], "relaxed_in": "r²SCAN", "starting_structure": "a calculated one from the Alexandria database"}, "ground_state": {"method": "r²SCAN", "program": "our DFT code", "energy_above_hull_meV_per_atom": 77, "magnetic_order": "antiferromagnetic"}, "notes_on_the_results": {"notes": ["Within 1.5 eV of the Fermi level the density of states, per eV and atom and averaged over about 0.1 eV, is highest (1.41) at the lower end of that range. Within 1.5 eV of the Fermi level it is lowest (0.14) at +0.75 eV."]}, "run_times": {"this_property": ["Our DFT code, r²SCAN single point with density of states (14 atoms, 264 k-points, 1,680-point k-mesh for the density of states, spin-polarised): 2.1 min on 16 vCPUs (AMD EPYC)."]}}